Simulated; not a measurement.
{"formula": "La4GeSb", "space_group": "P2_1/m", "property": "electric field gradients and quadrupole couplings", "method": {"name": "r²SCAN", "program": "dft", "known_error": "In our tests on 74 crystals, none a known magnet or with a U, 83 quadrupole couplings lay typically 10% from the measured ones, but small ones can be far off, and in four salts with nearly degenerate d orbitals Fe's Mössbauer splittings were mostly 1.6 to 3 times too large."}, "notes": ["The gradients are for atoms at rest. Vzz is the tensor's principal value of largest size. A coupling is the size of eQVzz/h, for the isotope's tabulated quadrupole moment Q (Stone, IAEA, INDC(NDS)-0833, 2021). A site's number counts its element's sites in the structure's order.", "Spin–orbit coupling is left out, which can move the gradients at and beside Sb. In our tests it moved some heavy elements' by next to nothing, and Bi's in Bi₂Se₃ by over half.", "At La1, La2, La3 and Ge, a coarser mesh of k-points may change the gradient by up to a quarter, or by 0.04 × 10²¹ V/m² where it is small.", "The gradients are those of the magnetic state, whose order, uneven filling of the orbitals or slight distortion can give a site a gradient or an asymmetry that the structure's symmetry forbids. Where it makes a site's atoms differ, the largest is given. An NQR line leaves out the hyperfine field of that order, which would split it."], "caution": "Some of these results are doubtful; see the notes after them.", "values": {"sites": {"La1": {"Vzz_1e21_V_per_m2": -2.89, "asymmetry": 0.22, "isotope": "139La", "quadrupole_coupling_size_MHz": 14.4, "highest_NQR_line_MHz": 3.07}, "La2": {"Vzz_1e21_V_per_m2": -5.02, "asymmetry": 0.8, "isotope": "139La", "quadrupole_coupling_size_MHz": 25.0, "highest_NQR_line_MHz": 4.99}, "La3": {"Vzz_1e21_V_per_m2": 24.7, "asymmetry": 0.1, "isotope": "139La", "quadrupole_coupling_size_MHz": 123, "highest_NQR_line_MHz": 26.4}, "Ge": {"Vzz_1e21_V_per_m2": -2.88, "asymmetry": 0.3, "isotope": "73Ge", "quadrupole_coupling_size_MHz": 13.7, "highest_NQR_line_MHz": 2.26}, "Sb": {"Vzz_1e21_V_per_m2": 7.1, "asymmetry": 0.8, "Vzz_axis": "at 56° to its shortest bond (to La)", "isotope": "121Sb", "quadrupole_coupling_size_MHz": 93.2, "highest_NQR_line_MHz": 25.5}}}, "structure": {"cell": {"a": 7.1, "b": 6.565, "c": 8.989, "beta": 108.5}, "sites": [["La", "2e", 0.0758, 0.25, 0.3903], ["La", "2e", 0.1067, 0.25, 0.907], ["La", "4f", 0.5016, 0.5009, 0.7139], ["Ge", "2e", 0.7935, 0.25, 0.58], ["Sb", "2e", 0.726, 0.25, 0.0523]], "relaxed_in": "r²SCAN", "starting_structure": "a calculated one from the Alexandria database"}, "ground_state": {"method": "r²SCAN", "program": "dft", "energy_above_hull_meV_per_atom": 72, "magnetic_order": "antiferromagnetic", "kind_of_order_is_decided_in_this_method": false}, "notes_on_the_results": {"notes": ["By Löwdin's projections, Sb's p orbital along the axis of Vzz holds 1.26 electrons, and the two across it 1.29 each on average. These counts move charge from anions to cations, so they compare only between sites with like neighbours, and to about 0.03 electron. In our tests an imbalance of under 0.2 electron followed the gradient poorly.", "Where the asymmetry is near 1, Vzz's sign and axis say little.", "The remaining notes are on the crystal's structure and ground state.", "The magnetic order is undecided, since the lowest states are too close to rank with confidence. DFT often gives a metal weak moments that the real one lacks, so this one's may not be real."]}, "run_times": {"this_property": ["r²SCAN single point with electric field gradients, 2 runs (24 atoms, spin-polarised): 3.3 min (120 k-points) and 9.6 min (240 k-points) on 16 vCPUs (AMD EPYC).", "r²SCAN single point (24 atoms, 120 k-points, spin-polarised): 6.7 min on 16 vCPUs (AMD EPYC).", "Together these used 5.2 vCPU-hours."]}}